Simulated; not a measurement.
{"material": "amorphous SiO₂/largely crystalline HfO₂ with an oxide layer of 50% Li and 50% Sr", "family": "dipole layers between amorphous silica and largely crystalline hafnia", "design": {"dopant": "Sr", "codopant": "Li", "share": 50}, "added_cations_1e14_per_cm2": {"Li": 3.63, "Sr": 3.63}, "method": "Learned potentials made this structure. NEP89 quenched the two films, and PET-MAD relaxed them, and then, with every mass set to 25 u, melted the middle of the stack at 5000 K, held it at 3200 K for 4.5 ps, cooled it to 1400 K in 9 ps and then to 100 K, and relaxed it. r²SCAN at 500 eV (PAW, Γ point, dipole correction) then relaxed it for up to 12 steps, towards 0.12 eV/Å. Atoms tagged 0 stayed where the potentials put them, and those tagged 2 moved as one body. The undoped stacks' and crystalline oxides' values were calculated beforehand in the DFT code, with the same PAW files. A threshold shift is the vacuum step of a blank, which is the same stack with a layer of HfO₂, less this stack's.", "check_against_measurements": "This method missed its check: for six elements, differences between mean shifts were 0.32 V off, where 0.25 was allowed and predicting no change gives 0.44. That supports a large change's direction, and not its size. The other quantities are unchecked. No measured shift was compared for Li. Measured with Sr alone, in other stacks: the most negative of five caps of unknown dose (Kirsch et al., Applied Physics Letters, 2008), whose shifts were 0.25 to 0.6 V in size (Sivasubramani et al., VLSI Symposium 2007).", "limits": "There is no silicon channel, gate metal or fixed charge, and the layer was put at the interface by hand. The potentials have no explicit long-range electrostatics. PET-MAD's energies favour large dipoles more than r²SCAN's do, so it probably exaggerates differences between layers. The slab's free faces can set its gap. The melt's height is fixed by an assumed volume for each oxide, which the added thickness mostly repeats.", "note": "This is one small glass. Its step scatters from glass to glass by 0.6 to 1.2 V, depending on the layer, so only the mean of many is a prediction. A state's shares are as the DFT code divides it among the atoms, and another division would give other shares.", "zero_of_the_shifts": "The blank only adds HfO₂ to HfO₂, which should shift nothing, yet its vacuum step lies 0.26 ± 0.05 V from that of the stack with no layer, for an unknown cause. So the zero of these shifts is unsure by about that much, and those from the blank were mostly more negative than the measured ones.", "threshold_shift_of_all_cells_V": {"mean": -0.884, "standard_error": 0.082, "cells": 128, "mean_from_the_stack_with_no_layer": -0.619}, "r2SCAN": {"vacuum_step_hafnia_less_silica_eV": -0.662, "slab_gap_eV": 4.14, "highest_filled_state_shares": {"O": 0.93, "Si": 0.01, "Hf": 0.04, "Sr": 0.01, "Li": 0.0}, "lowest_empty_state_shares": {"O": 0.6, "Si": 0.19, "Hf": 0.09, "Sr": 0.07, "Li": 0.04}, "threshold_shift_V": -0.633, "largest_force_left_eV_per_angstrom": 0.593, "dopants": {"Li": {"effective_coordination_number": 2.79, "oxygen_bond_angstrom": 1.933, "share_of_its_oxygens_on_Si": 0.62, "share_of_its_oxygens_on_Hf": 0.46}, "Sr": {"effective_coordination_number": 4.98, "oxygen_bond_angstrom": 2.509, "share_of_its_oxygens_on_Si": 0.69, "share_of_its_oxygens_on_Hf": 0.31}}, "Si_O_Si_bridges": 41, "oxygens_on_one_Si": 14, "O_O_bonds": 0}, "structure_from_the_learned_potentials": {"cell_angstrom": [10.5, 10.5, 28.0], "elements": "O O Si O O O O Si O O O Si O O O Si O Si Si O O O O O O O Si O Si Si O O O Si O O Si O Si O Si O O O O Si O O Si O Si O O O O Si O O Si O O Si Si O O Si Si O Si Si O O O O Hf O O O O O O O O O Hf Hf O Hf Hf O O Hf O Hf O O O Hf O Hf Hf O O O O O O Hf Hf O O O Hf Hf O O Hf O Hf O O Hf O O O Hf O O O O Hf Hf O Hf O O O Hf O O O O Hf Hf Sr Li Li Li O O O Sr O Li Sr O Sr O", "tags": "10001001100001100100101100100110101011111001100111110011100001001111001122121112221222121112211211212121222122111212121122221221111222112111212111111111111111", "positions_angstrom": [[6.666, 9.775, 9.493], [10.329, 9.98, 5.314], [3.38, 1.358, 6.017], [6.757, 5.049, 8.211], [0.709, 9.942, 9.871], [6.169, 8.656, 5.514], [4.841, 9.188, 7.696], [2.07, 7.459, 10.869], [3.128, 7.508, 15.435], [3.032, 5.545, 5.089], [8.821, 7.913, 5.39], [7.364, 7.682, 6.058], [7.902, 3.769, 6.242], [7.591, 7.323, 10.068], [2.71, 2.431, 10.085], [0.332, 0.782, 6.133], [10.494, 8.426, 7.423], [3.935, 2.172, 9.116], [10.331, 9.633, 8.512], [9.469, 2.91, 8.238], [8.83, 4.805, 10.027], [4.723, 3.605, 8.838], [4.745, 6.526, 8.877], [5.816, 10.309, 12.037], [10.488, 4.592, 6.534], [1.016, 7.548, 5.124], [9.966, 3.796, 9.515], [3.54, 8.05, 5.752], [9.413, 3.357, 6.678], [7.805, 5.863, 10.708], [9.036, 2.157, 12.888], [0.295, 0.471, 7.736], [10.374, 2.657, 10.589], [10.304, 8.426, 5.792], [3.052, 6.464, 11.586], [1.853, 0.997, 5.697], [9.966, 7.267, 12.214], [3.754, 5.072, 14.263], [5.489, 10.239, 10.487], [8.599, 6.309, 12.071], [0.593, 9.766, 11.502], [9.912, 2.078, 5.81], [6.963, 6.157, 5.754], [6.28, 5.165, 10.666], [0.789, 4.632, 9.008], [3.625, 4.202, 5.855], [1.872, 6.428, 7.255], [0.481, 6.97, 10.912], [7.602, 8.568, 9.072], [2.557, 7.866, 9.319], [5.485, 5.057, 9.195], [9.745, 8.958, 11.995], [3.558, 1.579, 7.624], [3.666, 2.724, 5.166], [4.511, 8.923, 10.31], [4.157, 8.091, 8.961], [4.952, 1.12, 9.834], [4.324, 0.111, 5.55], [2.386, 6.914, 5.771], [5.187, 4.408, 6.223], [7.48, 7.823, 7.657], [8.211, 5.348, 15.998], [4.714, 9.126, 6.095], [2.556, 3.998, 7.079], [0.072, 7.067, 13.632], [10.481, 2.263, 12.218], [4.491, 0.545, 15.815], [1.949, 8.891, 11.807], [6.7, 4.818, 6.6], [1.29, 4.928, 7.491], [6.751, 5.298, 15.34], [8.922, 9.458, 9.142], [6.408, 5.653, 22.846], [1.157, 8.407, 21.086], [2.898, 3.232, 17.63], [1.149, 5.68, 20.895], [0.99, 7.172, 17.104], [1.248, 4.456, 17.251], [9.496, 4.671, 15.322], [4.661, 8.409, 21.074], [4.66, 0.434, 20.889], [6.408, 0.403, 22.842], [6.348, 9.761, 19.158], [2.905, 5.655, 22.84], [9.91, 9.527, 21.383], [8.156, 1.69, 22.479], [2.931, 4.507, 19.257], [8.156, 6.939, 22.476], [1.215, 0.581, 18.773], [2.95, 1.824, 19.065], [8.616, 1.746, 16.983], [4.657, 1.692, 22.473], [4.656, 3.158, 21.084], [4.745, 0.641, 18.803], [4.644, 7.289, 17.364], [9.907, 8.092, 22.911], [4.251, 1.823, 16.845], [8.142, 0.645, 18.617], [6.405, 8.095, 22.898], [4.685, 5.878, 18.816], [4.657, 6.944, 22.468], [1.066, 9.706, 17.162], [6.405, 2.844, 22.907], [8.125, 4.379, 17.379], [1.153, 3.155, 21.083], [9.904, 5.65, 22.846], [8.163, 8.404, 21.086], [9.902, 8.42, 17.61], [9.902, 4.274, 21.376], [9.904, 2.842, 22.904], [2.797, 7.003, 18.878], [9.844, 7.033, 19.054], [8.118, 5.811, 18.847], [2.904, 4.275, 21.376], [9.939, 9.736, 19.186], [2.911, 8.094, 22.897], [2.775, 8.295, 17.259], [9.911, 0.402, 22.855], [9.942, 3.093, 17.553], [5.799, 0.54, 14.948], [2.905, 2.844, 22.903], [2.91, 9.527, 21.372], [8.163, 0.428, 20.898], [4.658, 5.679, 20.891], [6.409, 1.742, 18.693], [1.156, 1.691, 22.475], [2.912, 0.403, 22.84], [6.344, 4.629, 19.288], [5.95, 7.91, 15.286], [9.978, 1.772, 19.076], [4.828, 6.075, 15.509], [6.407, 4.276, 21.378], [8.154, 3.151, 21.084], [1.154, 6.941, 22.475], [9.939, 4.473, 19.199], [0.679, 0.743, 12.144], [8.155, 5.678, 20.894], [1.114, 5.857, 18.765], [4.395, 4.707, 17.13], [2.904, 9.76, 19.119], [1.153, 0.432, 20.894], [1.227, 1.954, 17.118], [6.414, 9.527, 21.373], [6.364, 8.482, 17.143], [7.603, 0.323, 13.529], [1.532, 0.552, 15.788], [1.217, 1.45, 9.664], [6.496, 3.353, 17.77], [6.603, 7.086, 18.669], [8.496, 6.812, 16.786], [8.182, 9.509, 17.197], [3.034, 4.15, 12.07], [4.715, 9.874, 17.073], [9.4, 3.885, 13.697], [1.344, 5.724, 14.96], [0.864, 3.389, 12.943], [4.04, 8.922, 13.456], [3.145, 0.068, 15.087]]}, "structure_after_r2SCAN": {"cell_angstrom": [10.5, 10.5, 28.0], "elements": "O O Si O O O O Si O O O Si O O O Si O Si Si O O O O O O O Si O Si Si O O O Si O O Si O Si O Si O O O O Si O O Si O Si O O O O Si O O Si O O Si Si O O Si Si O Si Si O O O O Hf O O O O O O O O O Hf Hf O Hf Hf O O Hf O Hf O O O Hf O Hf Hf O O O O O O Hf Hf O O O Hf Hf O O Hf O Hf O O Hf O O O Hf O O O O Hf Hf O Hf O O O Hf O O O O Hf Hf Sr Li Li Li O O O Sr O Li Sr O Sr O", "tags": "10001001100001100100101100100110101011111001100111110011100001001111001122121112221222121112211211212121222122111212121122221221111222112111212111111111111111", "positions_angstrom": [[6.632, 9.774, 9.456], [10.329, 9.98, 5.314], [3.38, 1.358, 6.017], [6.757, 5.049, 8.211], [0.688, 9.9, 9.874], [6.169, 8.656, 5.514], [4.841, 9.188, 7.696], [2.123, 7.466, 10.844], [2.758, 6.57, 15.459], [3.032, 5.545, 5.089], [8.821, 7.913, 5.39], [7.364, 7.682, 6.058], [7.902, 3.769, 6.242], [7.656, 7.365, 10.089], [2.656, 2.383, 10.003], [0.332, 0.782, 6.133], [10.494, 8.426, 7.423], [3.935, 2.162, 9.107], [10.331, 9.633, 8.512], [9.469, 2.91, 8.238], [8.843, 4.823, 9.94], [4.723, 3.605, 8.838], [4.762, 6.531, 8.886], [5.889, 10.344, 12.024], [10.488, 4.592, 6.534], [1.016, 7.548, 5.124], [9.973, 3.78, 9.502], [3.54, 8.05, 5.752], [9.413, 3.357, 6.678], [7.837, 5.875, 10.656], [8.81, 2.176, 12.728], [0.295, 0.471, 7.736], [10.348, 2.638, 10.571], [10.304, 8.426, 5.792], [3.192, 6.545, 11.553], [1.853, 0.997, 5.697], [10.067, 7.106, 12.206], [3.493, 4.392, 13.94], [5.505, 10.26, 10.502], [8.658, 6.168, 12.045], [0.546, 9.688, 11.507], [9.912, 2.078, 5.81], [6.963, 6.157, 5.754], [6.319, 5.191, 10.653], [0.814, 4.603, 9.011], [3.625, 4.202, 5.855], [1.872, 6.428, 7.255], [0.589, 6.823, 10.892], [7.602, 8.594, 9.062], [2.583, 7.886, 9.289], [5.492, 5.058, 9.203], [9.791, 8.752, 11.976], [3.558, 1.579, 7.624], [3.666, 2.724, 5.166], [4.528, 8.936, 10.327], [4.188, 8.109, 8.97], [4.952, 1.136, 9.841], [4.324, 0.111, 5.55], [2.386, 6.914, 5.771], [5.187, 4.408, 6.223], [7.48, 7.823, 7.657], [7.794, 4.601, 15.815], [4.714, 9.126, 6.095], [2.556, 3.998, 7.079], [0.221, 6.785, 13.58], [10.31, 2.196, 12.202], [4.117, -0.411, 15.77], [1.938, 8.865, 11.774], [6.7, 4.818, 6.6], [1.29, 4.928, 7.491], [6.283, 4.298, 15.367], [8.896, 9.521, 9.091], [6.028, 4.473, 22.733], [0.778, 7.227, 20.972], [2.491, 2.176, 17.492], [0.77, 4.499, 20.781], [0.6, 6.112, 17.068], [0.792, 3.382, 17.107], [8.99, 4.513, 14.789], [4.282, 7.229, 20.961], [4.28, -0.746, 20.776], [6.028, -0.777, 22.728], [5.973, 8.64, 19.04], [2.525, 4.474, 22.727], [9.53, 8.347, 21.27], [7.776, 0.51, 22.365], [2.534, 3.338, 19.144], [7.777, 5.759, 22.363], [0.853, -0.535, 18.671], [2.556, 0.694, 18.917], [8.061, 0.864, 16.944], [4.278, 0.512, 22.359], [4.276, 1.978, 20.97], [4.359, -0.419, 18.725], [4.298, 6.323, 17.396], [9.528, 6.912, 22.797], [3.961, 0.888, 16.779], [7.729, -0.435, 18.563], [6.026, 6.914, 22.784], [4.314, 4.769, 18.695], [4.278, 5.764, 22.354], [0.679, 8.641, 17.072], [6.026, 1.664, 22.794], [8.081, 3.511, 17.071], [0.774, 1.975, 20.97], [9.525, 4.47, 22.733], [7.784, 7.224, 20.972], [9.51, 7.366, 17.531], [9.523, 3.094, 21.263], [9.524, 1.662, 22.79], [2.413, 5.836, 18.815], [9.431, 5.885, 18.921], [7.715, 4.702, 18.738], [2.524, 3.095, 21.263], [9.585, 8.58, 19.122], [2.531, 6.914, 22.784], [2.393, 7.224, 17.268], [9.531, -0.778, 22.742], [9.6, 1.984, 17.536], [5.419, -0.421, 14.876], [2.525, 1.663, 22.79], [2.531, 8.346, 21.259], [7.783, -0.752, 20.785], [4.279, 4.499, 20.777], [6.023, 0.648, 18.697], [0.776, 0.51, 22.362], [2.532, -0.778, 22.726], [6.01, 3.45, 19.078], [5.554, 6.956, 15.244], [9.585, 0.6, 18.967], [4.399, 5.201, 15.402], [6.028, 3.095, 21.264], [7.774, 1.971, 20.97], [0.775, 5.761, 22.361], [9.55, 3.302, 19.14], [0.466, 0.658, 12.15], [7.775, 4.498, 20.781], [0.71, 4.746, 18.659], [3.829, 3.764, 16.95], [2.523, 8.624, 19.035], [0.773, -0.748, 20.781], [0.821, 0.861, 17.015], [6.034, 8.347, 21.259], [6.058, 7.4, 17.137], [7.169, 0.67, 13.794], [1.125, -0.618, 15.648], [1.173, 1.393, 9.629], [6.367, 2.134, 17.573], [6.202, 5.962, 18.701], [7.878, 6.006, 16.758], [7.833, 8.561, 17.147], [2.692, 4.133, 11.752], [4.33, 8.909, 16.988], [8.754, 4.096, 13.098], [0.957, 4.922, 14.811], [0.737, 3.274, 12.913], [4.11, 8.271, 13.374], [2.794, -0.792, 14.969]]}, "run_times": ["melt and quench of 2 cells with the learned potential PET-MAD, 64 runs (158 atoms): 2,682 to 5,552 s each on 4 vCPUs (AMD EPYC, Intel Xeon).", "r²SCAN relaxation, 128 runs (158 atoms): 75 to 1,528 s each on 16 vCPUs (AMD EPYC, Intel Xeon).", "HSE06 single point, 4 runs (158 atoms): 374 to 922 s each on 16 vCPUs (AMD EPYC, Intel Xeon)."]}